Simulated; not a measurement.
{"formula": "CaRhSi3", "space_group": "I4mm", "property": "orbital make-up of the electronic states", "method": {"name": "r²SCAN, with Löwdin's projections of the states", "program": "our DFT code", "known_error": "In our tests on 61 crystals, our DFT code and VASP agreed within 0.05 eV on a centre and 1 point on a share nine times in ten, but another choice of orbitals often changes a share by 10 to 60% of itself, and typically moves a centre by 0.1 eV, or by 0.3 for an early metal's d and 0.7 for a metal's p."}, "notes": ["Our DFT code projects the states on free atoms' orbitals, made orthogonal by Löwdin's method, and our own script averages over energy, so counts and shares are approximate.", "A shell's centre is the mean energy of the middle 80% of its filled states, over all its element's atoms, and its marks are the means around their 10% and 90% points. Its count includes its share of the bonds, so a formally empty shell has one too.", "Energies are from the Fermi level, and states are counted down to −12 eV, or −17 for Si 3p. A shell may have gaps between its marks, so its centre is a mean and needn't be a level. Weight in a distant band can pull a mark far out, and the centre too.", "Densities of states are of both spins, and are converged to about 5%, except beside narrow peaks and in dips. Those at the Fermi level are averaged over about 0.1 eV, so beside a steep edge they take in its tail.", "The rest of the states lies in shells that aren't named, such as most elements' outer s, or in no orbital, as between the atoms. Most metals' empty p shells aren't projected on, so their neighbours' counts and shares take in part of that weight.", "The empty d shell of Ca is projected on for the shares, and not for the counts.", "The d shell of Ca is wide enough to take in part of the neighbours' states, so its weight at the Fermi level can be too high."], "structure": {"cell": {"a": 4.145, "c": 9.964}, "sites": [["Ca", "2a", 0, 0, 0], ["Rh", "2a", 0, 0, 0.3533], ["Si", "2a", 0, 0, 0.5911], ["Si", "4b", 0, 0.5, 0.2407]], "relaxed_in": "r²SCAN", "starting_structure": "a calculated one, made by putting other elements into a structure from the Materials Project or the Crystallography Open Database and relaxing it with the learned potential PET-OMat"}, "values": {"filled_shells": {"Rh 4d": {"electrons_per_atom": 8.5, "centre_eV": -3.4, "lower_mark_eV": -5.5, "upper_mark_eV": -1.5}, "Si 3p": {"electrons_per_atom": 2.9, "centre_eV": -3.81, "lower_mark_eV": -8.5, "upper_mark_eV": -0.8}}, "states_at_the_fermi_level_per_eV_per_atom": 0.37, "mean_states_per_eV_per_atom_in_ranges_from_the_fermi_level": {"−1.5 to 0 eV": 0.45, "−0.3 to 0 eV": 0.42, "0 to 0.3 eV": 0.3, "0 to 1.5 eV": 0.27}, "shares_at_the_fermi_level_percent": {"Si 3p": 47, "Rh 4d": 19, "Ca 3d": 13, "the rest": 22}, "states_at_the_fermi_level_per_eV_per_atom_of_its_element": {"Ca 3d": 0.24, "Rh 4d": 0.35, "Si 3p": 0.29}}, "ground_state": {"method": "r²SCAN", "program": "our DFT code", "energy_above_hull_meV_per_atom": 12, "magnetic_order": "none"}, "notes_on_the_results": {"notes": ["Within 1.5 eV of the Fermi level the density of states, per eV and atom and averaged over about 0.1 eV, is highest (0.50) at −1.35 eV. Within 1.5 eV of the Fermi level it is lowest (0.25) at the upper end of that range."]}, "run_times": {"this_property": ["Our DFT code, r²SCAN single point with density of states, 2 runs (5 atoms, 9×9×9 k-mesh, 17×17×17 k-mesh for the density of states): 30 to 31 s each on 4 vCPUs (AMD EPYC).", "Of these, the runs added for the analysis of the shells (methods run: r²SCAN) used 2.0 vCPU-minutes.", "Of these, the runs added for the analysis of the Fermi level (methods run: r²SCAN) used 2.1 vCPU-minutes.", "A calculation may also rest on runs that weren't added for it."]}}